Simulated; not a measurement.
{"formula": "Rb2V3F8", "space_group": "C2/m", "property": "effective masses", "method": {"name": "r²SCAN+U without spin–orbit coupling or phonons, as the bare bands' conductivity masses, averaged over each edge's carriers at 300 K", "program": "The DFT code and BoltzTraP2 26.3.1"}, "notes": ["A carrier's mass is the harmonic mean over directions.", "The distance to the next band is the least at one k-point, among the states within 0.1 eV of the edge.", "A density-of-states mass is that of one band with both spins which would hold as many carriers.", "The moments are held in their order, which a real crystal may have lost at 300 K. Another order, even of nearly the same energy, can halve or double a heavy mass.", "Values are capped at 50 mₑ. A heavier mass is only rough, and the interpolation's noise can make it far too light.", "These masses can depend strongly on the U, and with the same U two codes differed by a quarter in one of our tests. Real carriers in such a crystal may hop as small polarons, which are left out.", "The remaining notes are on the crystal's structure and ground state.", "In our tests on five chlorides and bromides, the gap in r²SCAN with a U was up to 1.5 eV too narrow. We have tested no fluoride, whose gap may be several eV too narrow.", "r²SCAN+U can choose the wrong magnetic order, or give one to a crystal that really has none."], "caution": "Some of these results are doubtful; see the notes after them.", "structure": {"cell": {"a": 13.043, "b": 6.553, "c": 5.505, "beta": 108.54}, "sites": [["Rb", "4i", 0.2753, 0, 0.83], ["V", "2a", 0, 0, 0], ["V", "4h", 0, 0.2542, 0.5], ["F", "4i", 0.0844, 0, 0.4028], ["F", "4i", 0.407, 0, 0.5416], ["F", "8j", 0.0908, 0.217, 0.8835]], "relaxed_in": "r²SCAN+U (U = 1 eV on V)", "starting_structure": "a calculated one from the Alexandria database"}, "values": {"electron_mass_mₑ": 0.61, "electron_masses_by_direction_mₑ": {"along b": 0.57, "at 6° from c": 0.59, "at 6° from the normal to the bc plane": 0.66}, "electron_density_of_states_mass_mₑ": 0.38, "effective_density_of_conduction_states_at_300_K_per_cm3": 5.9e+18, "conduction_bottom_at": "Γ", "distance_to_the_next_conduction_band_of_its_spin_eV": 1.44, "distance_to_the_conduction_bottom_of_the_other_spin_eV": 0.11, "hole_mass_mₑ": 39, "hole_masses_by_direction_mₑ": {"along b": 14, "along c": "over 50", "normal to the bc plane": "over 50"}, "hole_density_of_states_mass_mₑ": 19, "effective_density_of_valence_states_at_300_K_per_cm3": 2e+21, "valence_top_at": "Γ", "distance_to_the_next_valence_band_of_its_spin_eV": 0.0, "distance_to_the_valence_top_of_the_other_spin_eV": 0.08}, "ground_state": {"method": "r²SCAN+U", "program": "dft", "energy_above_hull_meV_per_atom": 73, "magnetic_order": "ferrimagnetic", "kind_of_order_is_decided_in_this_method": false}, "notes_on_the_results": {"notes": ["Holes, whose edge lies at Γ: 14.2 mₑ along b, 150 along c and 2700 normal to the bc plane, with a harmonic mean of 38.5. Their density-of-states mass, that of one band with both spins which would hold as many carriers as all their valleys do, is 18.6 mₑ. At the edge's own wavevector, the next band of its spin lies 0.07 eV lower. Among the states within 0.1 eV of the edge, that vertical distance falls to zero. The other spin's edge lies about 0.08 eV lower.", "The interpolation failed our checks on a uniform k-mesh of 256 points, so these masses are from one of 720, with any finer points near the band edges.", "The remaining notes are on the crystal's structure and ground state.", "The magnetic order is undecided, since the lowest states are too close to rank with confidence.", "The gap depends on the order: in r²SCAN+U and on the same k-points, another state, with opposed spins and no net moment, has a gap that is 0.06 eV wider."], "on_the_method": {"known_error": "We have no test on magnets or on bands as narrow as its holes', whose masses depend strongly on the functional and the U, and whose real carriers often hop as small polarons."}}, "run_times": {"this_property": ["r²SCAN+U single point with band energies, 10 runs (13 atoms, 192 k-points, spin-polarised): from 17 s (bands at 78 k-points) to 74 s (bands at 144 k-points) on 16 vCPUs (Intel Xeon), summing to 6.6 min.", "BoltzTraP2, band interpolation and Boltzmann transport, 2 runs (13 atoms, 11 bands): 8 s (375 irreducible k-points) and 29 s (1,239 irreducible k-points) on 4 vCPUs (Intel Xeon).", "Together these used 1.8 vCPU-hours."]}}